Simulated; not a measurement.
{"formula": "NdCo3P2", "space_group": "Pmmn", "property": "electric field gradients and quadrupole couplings", "method": {"name": "r²SCAN", "program": "our DFT code", "known_error": "In our tests on 74 crystals, none a known magnet or with a U, 83 quadrupole couplings lay typically 10% from the measured ones, but small ones can be far off, and in four salts with nearly degenerate d orbitals Fe's Mössbauer splittings were mostly 1.6 to 3 times too large."}, "notes": ["The gradients are for atoms at rest. Vzz is the tensor's principal value of largest size. A coupling is the size of eQVzz/h, for the isotope's tabulated quadrupole moment Q (Stone, IAEA, INDC(NDS)-0833, 2021). A site's number counts its element's sites in the structure's order.", "The gradients are those of the magnetic state, whose order, uneven filling of the orbitals or slight distortion can give a site a gradient or an asymmetry that the structure's symmetry forbids. Where it makes a site's atoms differ, the largest is given. An NQR line leaves out the hyperfine field of that order, which would split it.", "In our tests on five metals of lanthanides with 4f in the core, each relaxed in both codes, our DFT code's and VASP's gradients at atoms other than the lanthanide and Pt differed by up to a quarter, and small ones and their asymmetries by more.", "Any hyperfine field from the 4f moments of Nd is left out.", "The remaining notes are on the crystal's structure and ground state.", "Nd is calculated as trivalent, with its 4f electrons held in the core, so their moment and levels are left out. Its PAW file is pslibrary's, regenerated with an added f projector that was set by agreement with VASP.", "r²SCAN puts the magnetic metals Cr, Fe and Co too low in energy beside many of their compounds, so one that has been made can seem unstable, most of all where that element is among its competing phases.", "r²SCAN can give a metal moments that are too large, or that the real one lacks, and can choose the wrong order."], "caution": "Some of these results are doubtful; see the notes after them.", "structure": {"origin_choice": 2, "cell": {"a": 3.771, "b": 10.556, "c": 12.36}, "sites": [["Nd", "2a", 0.25, 0.25, 0.0184], ["Nd", "4e", 0.25, 0.0648, 0.2935], ["Co", "2a", 0.25, 0.25, 0.4861], ["Co", "2b", 0.25, 0.75, 0.3496], ["Co", "2b", 0.25, 0.75, 0.7963], ["Co", "4e", 0.25, 0.1345, 0.7856], ["Co", "4e", 0.25, 0.5476, 0.071], ["Co", "4e", 0.25, 0.5836, 0.5042], ["P", "2b", 0.25, 0.75, 0.1634], ["P", "2b", 0.25, 0.75, 0.6142], ["P", "4e", 0.25, 0.0979, 0.6019], ["P", "4e", 0.25, 0.5528, 0.8878]], "relaxed_in": "r²SCAN", "starting_structure": "a calculated one from the Materials Project"}, "values": {"sites": {"Nd1": {"Vzz_1e21_V_per_m2": null}, "Nd2": {"Vzz_1e21_V_per_m2": null}, "Co1": {"Vzz_1e21_V_per_m2": 1.79, "asymmetry": 0.66, "Vzz_axis": "along a", "isotope": "59Co", "quadrupole_coupling_size_MHz": 18.2, "highest_NQR_line_MHz": 3.72}, "Co2": {"Vzz_1e21_V_per_m2": -3.09, "asymmetry": 0.2, "Vzz_axis": "along c (towards a neighbouring P)", "isotope": "59Co", "quadrupole_coupling_size_MHz": 31.3, "highest_NQR_line_MHz": 6.69}, "Co3": {"Vzz_1e21_V_per_m2": 12.1, "asymmetry": 0.1, "Vzz_axis": "along a", "isotope": "59Co", "quadrupole_coupling_size_MHz": 123, "highest_NQR_line_MHz": 26.3}, "Co4": {"Vzz_1e21_V_per_m2": -2.68, "asymmetry": 0.53, "Vzz_axis": "at 55° to its shortest bond (to P)", "isotope": "59Co", "quadrupole_coupling_size_MHz": 27.2, "highest_NQR_line_MHz": 5.66}, "Co5": {"Vzz_1e21_V_per_m2": -2.79, "asymmetry": 0.97, "Vzz_axis": "at 58° to its shortest bond (to P)", "isotope": "59Co", "quadrupole_coupling_size_MHz": 28.3, "highest_NQR_line_MHz": 5.45}, "Co6": {"Vzz_1e21_V_per_m2": -2.75, "asymmetry": 0.72, "Vzz_axis": "at 40° to its shortest bond (to P)", "isotope": "59Co", "quadrupole_coupling_size_MHz": 27.9, "highest_NQR_line_MHz": 5.65}, "P1": {"Vzz_1e21_V_per_m2": 2.01, "asymmetry": 0.02}, "P2": {"Vzz_1e21_V_per_m2": -1.44, "asymmetry": 0.84}, "P3": {"Vzz_1e21_V_per_m2": -3.24, "asymmetry": 0.27}, "P4": {"Vzz_1e21_V_per_m2": 1.41, "asymmetry": 0.67}}}, "ground_state": {"method": "r²SCAN", "program": "our DFT code", "energy_above_hull_meV_per_atom": 28, "magnetic_order_without_4f_moments": "ferrimagnetic"}, "notes_on_the_results": {"notes": ["In 10²¹ V/m², Vzz comes out as −1.43 (asymmetry 0.20) at Nd1 and +4.15 (asymmetry 0.84) at Nd2. That isn't given as a value, since the 4f electrons are frozen as a round shell, which leaves out their own gradient.", "By Löwdin's projections, Co2's d orbitals hold 7.86 electrons, and dxy + dx²−y² − (dxz + dyz)/2 − dz² is −0.02, with z along the axis of Vzz; Co3's d orbitals hold 7.95 electrons, and dxy + dx²−y² − (dxz + dyz)/2 − dz² is +0.06, with z along the axis of Vzz; Co5's d orbitals hold 7.99 electrons, and dxy + dx²−y² − (dxz + dyz)/2 − dz² is −0.15, with z along the axis of Vzz. These counts move charge from anions to cations, so they compare only between sites with like neighbours, and to about 0.03 electron. A positive imbalance makes Vzz more positive, but uneven p orbitals, which aren't counted, often outweigh it.", "At P1, P2, P3 and P4, a coarser mesh of k-points may change the gradient by up to a quarter, or by 0.04 × 10²¹ V/m² where it is small.", "Where the asymmetry is near 1, Vzz's sign and axis say little."]}, "run_times": {"this_property": ["Our DFT code, r²SCAN single point with electric field gradients, 2 runs (36 atoms, spin-polarised): 6.0 min (108 k-points) and 18 min (216 k-points) on 32 vCPUs (AMD EPYC).", "Our DFT code, r²SCAN single point with electric field gradients, with its SCF unconverged, 2 runs (36 atoms, 108 k-points, spin-polarised): 5.3 to 19 min each on 16 vCPUs (Intel Xeon).", "Our DFT code, r²SCAN single point, with its SCF unconverged (36 atoms, 180 k-points, spin-polarised): 16 min on 16 vCPUs (Intel Xeon).", "Our DFT code, r²SCAN single point (36 atoms, 180 k-points, spin-polarised): 14 min on 32 vCPUs (Intel Xeon).", "Together these used 31 vCPU-hours."]}}